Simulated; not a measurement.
{"formula": "Cr5B3", "space_group": "I4/mcm", "property": "relaxed structure and ground state", "method": {"name": "BEEF-vdW", "program": "VASP 6.6.1", "in_general": "The crystal is relaxed with density functional theory in VASP, a plane-wave PAW code, using BEEF-vdW, a nonlocal van der Waals functional that was trained on molecules, solids and surfaces, with spin. DFT starts from a learned potential's guess (PET-MAD or PET-OMat) where that lies near the starting structure, and from the starting structure too where the guess goes far. A few collinear magnetic orders are tried wherever a moment survives, and the relaxation keeps the starting symmetry unless such an order lowers it. All this is at 0 K, for perfectly ordered crystals, without zero-point energy, spin–orbit coupling or a Hubbard U. VASP gives the energies, forces and stresses, and our own optimiser moves the atoms and the cell, with the stress corrected for the finite cutoff."}, "values": {"volume_Å3_per_atom": 9.21, "density_g_per_cm3": 6.59, "formation_energy_eV_per_atom": -0.401, "band_gap_eV": 0.0, "magnetic_order": "none"}, "structure": {"cell": {"a": 5.441, "c": 9.956}, "sites": [["Cr", "4c", 0, 0, 0], ["Cr", "16l", 0.171, 0.671, 0.1461], ["B", "4a", 0, 0, 0.25], ["B", "8h", 0.3821, 0.8821, 0]], "relaxed_in": "BEEF-vdW", "starting_structure": "a calculated one from the Materials Project", "before_relaxation": {"space_group": "I4/mcm", "cell": {"a": 5.41, "c": 9.864}, "sites": [["Cr", "4c", 0, 0, 0], ["Cr", "16l", 0.1711, 0.6711, 0.146], ["B", "4a", 0, 0, 0.25], ["B", "8h", 0.3819, 0.8819, 0]]}}, "notes_on_the_results": {"notes": ["Relaxed Cr₅B₃: space group I4/mcm, 16 atoms in the primitive cell, 9.21 Å³ per atom, 6.59 g/cm³", "Neighbours: Cr1 has 6 B (4 at 2.18 and 2 at 2.49 Å) and 8 Cr at 2.49 Å [CrB₆ octahedron, uneven bonds]. Cr2 has 5 B (2 at 2.16, 1 at 2.18 and 2 at 2.27 Å) and 11 Cr at 2.40 to 2.91 Å. B1 has 10 Cr (8 at 2.27 and 2 at 2.49 Å). B2 has 1 B at 1.81 Å and 8 Cr (4 at 2.16 and 4 at 2.18 Å).", "Formation energy: −0.401 eV per atom, from antiferromagnetic bcc Cr (space group Im-3m) and α-rhombohedral B (space group R-3m).", "Magnetism: no moments. No lower state came from starting with parallel or opposed spins.", "Band gap (BEEF-vdW): none, so it is a metal. The density of states at the Fermi level, averaged over about 0.1 eV, is 0.78 per eV per atom."]}, "run_times": {"this_calculation": ["The learned potential PET-OMat, first guess at the structure, which DFT may not use (16 atoms): 9 s on 4 vCPUs (AMD EPYC).", "VASP, BEEF-vdW single point, 17 runs: from 62 s (16 atoms, 200 k-points, light settings) to 14 min (32 atoms, 100 k-points, spin-polarised, light settings) on 32 vCPUs, summing to 67 min.", "The learned potential PET-OMat, finite-difference Hessian to precondition DFT's relaxation, 2 runs (16 atoms): 9 to 10 s each on 4 vCPUs (AMD EPYC).", "VASP, BEEF-vdW relaxation, 2 runs (16 atoms): 2.9 min (147 k-points, 4 steps) and 5.6 min (300 k-points, 3 steps) on 32 vCPUs.", "VASP, BEEF-vdW single point with band energies (16 atoms, 288 k-points, bands at 90 k-points): 3.3 min on 32 vCPUs (AMD EPYC).", "Together these used 42 vCPU-hours."]}}